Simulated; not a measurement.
{"formula": "Tl2PuTe3", "space_group": "C2/m", "property": "electric field gradients and quadrupole couplings", "method": {"name": "r²SCAN+rVV10", "program": "dft", "known_error": "In our tests on 74 crystals, none a known magnet or with a U, 83 quadrupole couplings lay typically 10% from the measured ones, but small ones can be far off, and in four salts with nearly degenerate d orbitals Fe's Mössbauer splittings were mostly 1.6 to 3 times too large."}, "notes": ["The gradients are for atoms at rest. Vzz is the tensor's principal value of largest size. A site's number counts its element's sites in the structure's order.", "Spin–orbit coupling is left out, which can move the gradients at and beside Tl, Pu and Te. In our tests it moved some heavy elements' by next to nothing, and Bi's in Bi₂Se₃ by over half.", "We haven't compared a gradient at Tl1, Tl2 and Tl3 with measurement, so the known error doesn't cover it.", "The gradients are those of the magnetic state, whose order, uneven filling of the orbitals or slight distortion can give a site a gradient or an asymmetry that the structure's symmetry forbids. Where it makes a site's atoms differ, the largest is given.", "The remaining notes are on the crystal's structure and ground state.", "A partly filled 5f shell has several states in r²SCAN, and a calculation can end in one that is up to 0.1 eV per atom above the lowest, with another gap and another ranking of the magnetic orders. In our tests, r²SCAN's volumes for metals with moments on plutonium ran from 6% too small to 10% too large.", "The ground state's moments on plutonium are the spins alone, without the orbital moments that spin–orbit coupling brings. The real moments on plutonium, and their order, may be quite different, and in many such metals they vanish.", "DFT can miss strong correlation in the 5f bands of plutonium, so the real states at the Fermi level may be quite different.", "r²SCAN+rVV10 can give a metal moments that are too large, or that the real one lacks, and can choose the wrong order."], "caution": "Some of these results are doubtful; see the notes after them.", "values": {"sites": {"Tl1": {"Vzz_1e21_V_per_m2": -16.6, "asymmetry": 0.05}, "Tl2": {"Vzz_1e21_V_per_m2": -7.91, "asymmetry": 0.31}, "Tl3": {"Vzz_1e21_V_per_m2": 5.73, "asymmetry": 0.34}, "Pu": {"Vzz_1e21_V_per_m2": null}, "Te1": {"Vzz_1e21_V_per_m2": 15.0, "asymmetry": 0.7, "Vzz_axis": "towards a neighbouring Tl"}, "Te2": {"Vzz_1e21_V_per_m2": -7.36, "asymmetry": 0.66, "Vzz_axis": "at 49° to its shortest bond (to Pu)"}}}, "structure": {"cell": {"a": 7.841, "b": 13.765, "c": 8.216, "beta": 107.93}, "sites": [["Tl", "2a", 0, 0, 0], ["Tl", "2d", 0, 0.5, 0.5], ["Tl", "4g", 0, 0.3454, 0], ["Pu", "4h", 0, 0.1709, 0.5], ["Te", "4i", 0.2104, 0, 0.712], ["Te", "8j", 0.2428, 0.1801, 0.2698]], "relaxed_in": "r²SCAN+rVV10", "starting_structure": "a calculated one from the Alexandria database"}, "ground_state": {"method": "r²SCAN+rVV10", "program": "dft", "energy_above_hull_meV_per_atom": 45, "magnetic_order": "antiferromagnetic"}, "notes_on_the_results": {"notes": ["In 10²¹ V/m², Vzz comes out as −2.82 (asymmetry 0.59) at Pu. That isn't given as a value, since the f shell may be partly filled, and this calculation can't be relied on for which of its orbitals are filled.", "By Löwdin's projections, Te1's p orbital along the axis of Vzz holds 1.35 electrons, and the two across it 1.45 each on average; Te2's p orbital along the axis of Vzz holds 1.47 electrons, and the two across it 1.42 each on average. These counts move charge from anions to cations, so they compare only between sites with like neighbours, and to about 0.03 electron. In our tests an imbalance of under 0.2 electron followed the gradient poorly.", "At Tl1, Tl2 and Tl3, a coarser mesh of k-points may change the gradient by up to a quarter, or by 0.04 × 10²¹ V/m² where it is small."]}, "run_times": {"this_property": ["r²SCAN+rVV10 single point with electric field gradients, 2 runs (24 atoms, spin-polarised): 33 min (147 k-points) and 48 min (256 k-points) on 32 vCPUs (Intel Xeon).", "r²SCAN+rVV10 single point (24 atoms, 120 k-points, spin-polarised): 30 min on 32 vCPUs (Intel Xeon).", "Together these used 60 vCPU-hours."]}}